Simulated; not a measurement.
{"formula": "HgSe", "space_group": "F-43m", "property": "relaxed structure and ground state", "method": {"name": "PBEsol", "program": "VASP 6.6.1", "in_general": "The crystal is relaxed with density functional theory in VASP, a plane-wave PAW code, using PBEsol, a GGA functional, with spin. DFT starts from a learned potential's guess (PET-MAD or PET-OMat) where that lies near the starting structure, and from the starting structure too where the guess goes far. A few collinear magnetic orders are tried wherever a moment survives, and the relaxation keeps the starting symmetry unless such an order lowers it. All this is at 0 K, for perfectly ordered crystals, without zero-point energy, spin–orbit coupling, a Hubbard U or long-range dispersion forces. VASP gives the energies, forces and stresses, and our own optimiser moves the atoms and the cell, with the stress corrected for the finite cutoff."}, "structure": {"cell": {"a": 6.136}, "sites": [["Hg", "4a", 0, 0, 0], ["Se", "4c", 0.25, 0.25, 0.25]], "relaxed_in": "PBEsol", "starting_structure": "a measured one from the Crystallography Open Database", "before_relaxation": {"space_group": "F-43m", "cell": {"a": 6.072}, "sites": [["Hg", "4a", 0, 0, 0], ["Se", "4c", 0.25, 0.25, 0.25]]}}, "values": {"volume_Å3_per_atom": 28.88, "density_g_per_cm3": 8.04, "formation_energy_eV_per_atom": -0.203, "band_gap_eV": 0.0, "magnetic_order": "none"}, "measured": ["Measured at an unlisted temperature: a = 6.084 Å (Earley, American Mineralogist 35, 337, 1950; COD 9000047). The relaxed volume is 2.6% larger.", "The calculation began from the structure of COD 1538962 (Inorganic Materials (USSR) 25, 198, 1989)."], "notes_on_the_results": {"notes": ["Relaxed HgSe: space group F-43m, 2 atoms in the primitive cell, 28.88 Å³ per atom, 8.04 g/cm³", "Neighbours: Hg has 4 Se at 2.66 Å [HgSe₄ tetrahedron]. Se has 4 Hg at 2.66 Å.", "Formation energy: −0.203 eV per atom, from solid Hg (space group R-3m) and trigonal Se (space group P3_121).", "Magnetism: no moments. No lower state came from starting with parallel spins.", "Band gap (PBEsol): none, or under 0.05 eV, as the valence and conduction bands touch or nearly do. The density of states at the Fermi level, averaged over about 0.1 eV, is under 0.02 per eV per atom."]}, "run_times": {"this_calculation": ["VASP, PBEsol single point, 3 runs (2 atoms, light settings): from 8 s (5×5×5 k-mesh, spin-polarised) to 8 s (9×9×9 k-mesh) on 16 vCPUs (AMD EPYC), summing to 24 s.", "The learned potential PET-OMat, finite-difference Hessian to precondition DFT's relaxation, 2 runs (2 atoms): 6 to 9 s each on 4 vCPUs (AMD EPYC).", "VASP, PBEsol relaxation, 2 runs (2 atoms, 3 steps): 23 s (9×9×9 k-mesh) and 24 s (12×12×12 k-mesh) on 16 vCPUs (AMD EPYC).", "VASP, PBEsol single point with band energies (2 atoms, 9×9×9 k-mesh, bands at 302 k-points): 21 s on 16 vCPUs (AMD EPYC).", "Together these used 26 vCPU-minutes."]}}